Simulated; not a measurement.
{"formula": "Ag3RuF6", "space_group": "P2_1/c", "property": "orbital make-up of the electronic states", "method": {"name": "r²SCAN, with Löwdin's projections of the states", "program": "our DFT code", "known_error": "In our tests on 61 crystals, our DFT code and VASP agreed within 0.05 eV on a centre and 1 point on a share nine times in ten, but another choice of orbitals often changes a share by 10 to 60% of itself, and typically moves a centre by 0.1 eV, or by 0.3 for an early metal's d and 0.7 for a metal's p."}, "notes": ["Our DFT code projects the states on free atoms' orbitals, made orthogonal by Löwdin's method, and our own script averages over energy, so counts and shares are approximate.", "A shell's centre is the mean energy of the middle 80% of its filled states, over all its element's atoms, and its marks are the means around their 10% and 90% points. Its count includes its share of the bonds, so a formally empty shell has one too.", "What a shell has below the lowest energy that is counted, as in the 2s bands of N, O and F, is left out, so its count can be short.", "Energies are from the valence-band top, and states are counted down to −12 eV. A shell may have gaps between its marks, so its centre is a mean and needn't be a level. Weight in a distant band can pull a mark far out, and the centre too.", "The shares of the highest filled and the lowest empty state are means over any states that are degenerate with them. Those within 0.3 eV can differ, since a flatter band nearby can outweigh that state.", "The remaining notes are on the crystal's structure and ground state.", "r²SCAN can choose the wrong magnetic order, or give one to a crystal that really has none."], "caution": "Some of these results are doubtful; see the notes after them.", "structure": {"cell": {"a": 5.858, "b": 6.105, "c": 9.23, "beta": 121.02}, "sites": [["Ag", "2a", 0, 0, 0], ["Ag", "4e", 0.196, 0.0811, 0.74], ["Ru", "2d", 0.5, 0, 0.5], ["F", "4e", 0.1595, 0.1643, 0.4436], ["F", "4e", 0.2756, 0.7327, 0.4268], ["F", "4e", 0.4158, 0.0502, 0.2652]], "relaxed_in": "r²SCAN", "starting_structure": "a calculated one from the Alexandria database"}, "values": {"filled_shells": {"Ag 4d": {"electrons_per_atom": 9.9, "centre_eV": -2.35, "lower_mark_eV": -4.0, "upper_mark_eV": -1.8}, "Ru 4d": {"electrons_per_atom": 6.1, "centre_eV": -2.28, "lower_mark_eV": -7.1, "upper_mark_eV": -0.1}, "F 2p": {"electrons_per_atom": 5.6, "centre_eV": -5.66, "lower_mark_eV": -7.0, "upper_mark_eV": -3.4}}, "shares_within_0.3_eV_of_the_valence_band_top_percent": {"Ru 4d": 79, "F 2p": 16, "Ag 4d": 2, "the rest": 3}, "shares_within_0.3_eV_of_the_conduction_band_bottom_percent": {"F 2p": 5, "Ru 4d": 4, "Ag 4d": 2, "the rest": 90}, "shares_of_the_highest_filled_state_percent": {"Ru 4d": 72, "F 2p": 18, "Ag 4d": 4, "the rest": 5}, "shares_of_the_lowest_empty_state_percent": {"F 2p": 2, "Ag 4d": 2, "Ru 4d": 1, "the rest": 94}, "other_spins_edge_below_the_valence_band_top_eV": 0.34, "other_spins_edge_above_the_conduction_band_bottom_eV": 0.03, "top_and_bottom_have_opposite_spins": true}, "ground_state": {"method": "r²SCAN", "program": "our DFT code", "energy_above_hull_meV_per_atom": 41, "magnetic_order": "ferromagnetic", "kind_of_order_is_decided_in_this_method": false}, "notes_on_the_results": {"notes": ["The rest of the states lies in shells that aren't named, such as most elements' outer s, or in no orbital, as between the atoms. At the conduction-band bottom it is so large that the named shells are a poor description. Most metals' empty p shells aren't projected on, so their neighbours' counts and shares take in part of that weight.", "The remaining notes are on the crystal's structure and ground state.", "The magnetic order is undecided, since the lowest states are too close to rank with confidence.", "Without a U, the gap in r²SCAN of a compound with moments on an open d shell can be several times too narrow.", "The ground state leaves out spin–orbit coupling, which is strong on Ru, and can change or remove the moments, and with them the order and any gap."]}, "run_times": {"this_property": ["Our DFT code, r²SCAN single point with density of states (20 atoms, 100 k-points, 630-point k-mesh for the density of states, spin-polarised): 85 s on 16 vCPUs (AMD EPYC)."]}}